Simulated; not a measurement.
{"formula": "TlCuZrS3", "space_group": "Cmcm", "property": "dielectric response", "method": {"name": "r²SCAN perturbation theory, at 0 K", "program": "dft", "known_error": "In our tests against measurements, in r²SCAN, electronic permittivities over 5, in transition metals' compounds, were typically 16% too high (12 crystals), and static ones over 40 were from 6 to 130% too high, the largest worst (8, mostly measured at room temperature)."}, "notes": ["In our tests on crystals that have gaps under 1.5 eV and no Pb or Bi, the electronic permittivity was up to 40% off.", "Our six compounds of Cu had electronic permittivities 15 to 38% too high.", "The indices and the reflectance, at normal incidence, hold well below the gap and above the vibrations, and the polarisability is by Clausius and Mossotti's relation. A single permittivity is a mean over directions, and the single index and the reflectance follow from the mean electronic permittivity. The principal indices are listed lowest first, and the birefringence is their spread.", "Tensors have x along a and y in the plane of a and b, and a Born tensor is that of the atom at its site's listed position, with a row for each direction of the field. An element's sites are numbered in the structure's order.", "The listed frequencies are harmonic, at Γ and transverse, with each degenerate set given once. Stability away from Γ wasn't calculated.", "The values leave out spin–orbit coupling.", "The remaining notes are on the crystal's structure and ground state.", "r²SCAN puts Cu's and Ag's filled d levels too high, so such a compound's gap is typically 0.6 to 1.1 eV too narrow, and can close."], "caution": "Some of these results are doubtful; see the notes after them.", "values": {"static_permittivity": 41.9, "electronic_permittivity": 9.35, "ionic_permittivity": 32.5, "refractive_index": 3.06, "principal_refractive_indices": [2.763, 3.16, 3.231], "birefringence": 0.468, "reflectance_below_the_gap": 0.257, "electronic_polarisability_Å3_per_formula_unit": 22.9, "static_permittivity_tensor": [[43.9, 0, 0], [0, 22.9, 0], [0, 0, 58.8]], "electronic_permittivity_tensor": [[9.98, 0, 0], [0, 7.64, 0], [0, 0, 10.4]], "born_charges_e": [{"site": "Tl", "mean": 2.31, "tensor": [[1.83, 0, 0], [0, 3.22, 0], [0, 0, 1.87]]}, {"site": "Cu", "mean": -0.06, "tensor": [[0.01, 0, 0], [0, 0.28, 0], [0, 0, -0.48]]}, {"site": "Zr", "mean": 6.08, "tensor": [[7.42, 0, 0], [0, 2.93, -0.28], [0, 0.11, 7.88]]}, {"site": "S1", "mean": -2.73, "tensor": [[-1.52, 0, 0], [0, -1.75, 0], [0, 0, -4.92]]}, {"site": "S2", "mean": -2.79, "tensor": [[-3.87, 0, 0], [0, -2.34, 0.22], [0, 0.65, -2.17]]}], "infrared_active_frequencies_cm-1": [33, 40, 60, 78, 80, 95, 114, 146, 177, 208, 253, 261, 270, 277, 298, 309], "permittivity_that_each_adds": [0.34, 0.64, 4.36, 1.65, 9.97, 2.84, 0.01, 8.98, 0.03, 2.84, 0.03, 0.02, 0.3, 0.08, 0.33, 0.11], "other_optical_frequencies_cm-1": [30, 41, 42, 70, 83, 85, 119, 148, 220, 225, 239, 248, 253, 271, 293, 318, 341], "highest_polar_longitudinal_frequency_cm-1": 331}, "structure": {"cell": {"a": 3.732, "b": 14.228, "c": 9.809}, "sites": [["Tl", "4c", 0, 0.2567, 0.25], ["Cu", "4c", 0, 0.5375, 0.25], ["Zr", "4a", 0, 0, 0], ["S", "4c", 0, 0.9394, 0.25], ["S", "8f", 0, 0.3787, 0.5519]], "relaxed_in": "r²SCAN", "starting_structure": "a calculated one from the Materials Project"}, "ground_state": {"method": "r²SCAN", "program": "dft", "energy_above_hull_meV_per_atom": 0, "magnetic_order": "none"}, "notes_on_the_results": {"notes": ["The k-mesh may be coarse for the vibrations. It wasn't refined further, since a small error in their forces would change the static permittivity by under 4%.", "The least direct gap is only 0.90 eV in r²SCAN, whose gaps are usually too narrow, so the electronic permittivity and the figures that grow with it may be too large. In our tests r²SCAN's ε∞ was 7% above measurement in GaAs, but 29% in Cu₂O, whose band edge has d states.", "Of the 32.5 that the ions add to the mean permittivity, 9.97 comes from the vibration at 80 cm⁻¹ (kinetic energy 54% Zr, 28% S and 16% Cu), 8.98 from that at 146 cm⁻¹ (68% S and 29% Zr) and 4.36 from that at 60 cm⁻¹ (54% Tl, 21% S and 16% Cu). The lowest vibration that adds 0.1 or more is at 33 cm⁻¹ (53% Tl, 26% Zr and 13% S), and adds 0.34. The polar vibrations' mean frequency, weighted by what each adds and taken over inverse squares, is 84 cm⁻¹.", "The lowest optical vibration's kinetic energy is 99% Tl, and the highest one's 99% S.", "The structure's symmetry forbids piezoelectricity."]}, "run_times": {"this_property": ["r²SCAN DFPT Γ-point phonons, permittivity and Born charges with their ground state (12 atoms, 120 k-points, 810-point k-mesh for the density and further k-points of its own for the field's response): 2.5 min on 16 vCPUs (AMD EPYC)."]}}